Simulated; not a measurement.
{"title": "A matched pair for the selective deposition of B-doped Si or SiGe: B₂H₆, with no inhibitor, on bare Si and on Si₃N₄", "precursor": "B₂H₆ [diborane]", "series": ["Selective deposition: each precursor, with no inhibitor, on two surfaces. The first is bare Si(100), with buckled dimers (p(2×2)), and the second is amorphous Si₃N₄ with 4.3 NH₂ and 4.3 NH per nm²", "Selective deposition: B₂H₆ [diborane], with no inhibitor, on two surfaces. The first is bare Si(100), with buckled dimers (p(2×2)), and the second is each member in turn"], "method": "Plane-wave PAW DFT, on periodic slabs. Learned potentials quenched any glass and proposed the poses and paths, and r²SCAN+rVV10 refined the lowest, so it gives the structures, bond lengths and charges. The other functionals' energies are single points on those structures, with hybrids only where the slab has a gap. A lower pose or path may exist, and only a few sorts of first reaction were searched.", "known_errors": "Such calculations failed our test of whether they predict a measured selectivity. A kinetic rule, which we fixed beforehand, turned their energies into a call of growth on one surface, on the other, or with no selectivity. It was right for 22 of 50 published cases (44%), where always saying “no selectivity” is right for 25. Of the 25 selective cases it got 6 and had 3 backwards, and it called 9 of the other 25 selective. Where all the functionals agreed it was right for 19 of 38. On 24 further cases it got 11, as does that same guess. This tests the slabs, the energies and that rule together, and says nothing of any one energy's accuracy. The simpler comparisons of rates that are given here weren't tested themselves, and neither they nor the methods' agreement should be read as a forecast of whether or where a film grows. Each surface is one small, ideal patch, which is taken to stay as it is. A rate is that of the most reactive site that was found, however scarce, so a face with few such sites can seem as reactive as one with many. Steps, grain boundaries, dirt, later reactions, the precursor's decomposition in the gas and the growth of nuclei are left out, so a ratio of first steps' rates isn't a film's selectivity. This method's transition states missed our check against measurements: r²SCAN+rVV10 put 18 of 19, mostly of small molecules on silicon and metals, lower against the gas than experiments do, and was off by 0.38 eV on average (76% of their mean size, or 3.7 decades in a rate at 250 °C), and rev-vdW-DF2 by 0.30 eV (59%). A second check judged r²SCAN+rVV10's mean errors by pass marks that we fixed beforehand. Its measurements are mostly of small molecules, and its desorptions mostly of weakly bound ones, near 200 K. The 55 free-energy barriers to desorption from metals were 22% off, mostly too high, which passes, but is no better than guessing one value for all (rev-vdW-DF2 was 30% off, mostly too low, and misses). Without Au and Ag r²SCAN+rVV10's error is 32%, which would miss. The 31 on bare oxides and graphite were 18% off, which passes (rev-vdW-DF2 was 29% off, and misses). The 20 prefactors of desorption were 1.5 decades off, mostly too high, which only just passes, but is no better than guessing one value for all. The 16 free-energy barriers to a first reaction on metals were 26% off, mostly too low, which misses (rev-vdW-DF2 was 26% off, mostly too low, and misses). The 14 free-energy barriers to a layer's decomposition on metals were 51% off, mostly too high, which misses, and is no better than guessing one value for all (rev-vdW-DF2 was 50% off, and misses). The worst was four times too high, in a perfect layer that left its fragments no free site, and 3 more layers gave no value. The 10 chances that a precursor reacts at a collision were 4.2 decades off, too high in 8, which misses, and is no better than guessing one value for all (rev-vdW-DF2 was 4.0 decades off, too high in 8, and misses). About half of those references are our estimates from the dose that saturates a face, whereas the calculation is for its best site. The 12 chances that H₂ or CH₄ reacts at a collision with a metal were 1.6 decades off, too high in 12, which passes (rev-vdW-DF2 was 1.0 decades off, too high in 10, and passes). The 43 full layers' densities were 27% off, which misses. On metals the outcome was right for 42 of 43 molecules that react on heating, and 18 of 27 that leave whole, which misses. Another 5 of its slowest cases hadn't ended. No rate was checked for a precursor of Mo, Ru or Hf, on a native oxide, or for any precursor on a layer. The Si₃N₄ slab isn't in its lowest form. The values here count from the slab as it was prepared, unless they say otherwise.", "definitions": "Energies are electronic ones, in eV, with no zero-point term. A binding energy, a top and a reaction energy count from the surface and the molecule apart, and are negative where they lie lower. A reaction's top is its highest saddle, or what stands in for one, and its products may lie higher still. Its barrier is that top above the whole molecule's bound state, as it's given. No barrier was searched between that state and the gas or a path's start, so the desorption barrier is taken as the binding's size. A reaction's values are those of the site where its path was followed, and its product may lie lower at another. A table of the fastest reaction's rates takes each method's own fastest at each temperature. A star marks what is bound to the surface, and ·H a molecule or ligand that has taken up a hydrogen.", "rates": {"about": "Rates are by transition-state theory, from each named method's energies on r²SCAN+rVV10's structures, with a value for each temperature. The spread is the range of the methods' logarithms. rev-vdW-DF2 and optB88-vdW are close kin, so their agreement shows little. Gases are ideal, with their translation, rigid rotation, symmetry number and spin. Calculated vibrations are r²SCAN+rVV10's harmonic ones, of the whole molecule and of the surface's light atoms that it engages. A small imaginary one counts as real, and any under 50 cm⁻¹ is raised to that. Estimated vibrations come from a rule of ours, which turns a gas's rigid motions into soft vibrations and is fitted to calculated ones, so their prefactors are only typical ones. On 919 calculated states, most of them outside that fit, it misses the free energy's thermal part by 12% on average (about 13-fold in a rate at 280 °C), and by far more with bulky ligands, so it's shifted to match a like calculated state where there is one. Every site is taken to cover 0.2 nm², to match the calculated one, to ignore its neighbours and to trap each molecule that strikes it while it's empty. Desorption follows from that by detailed balance. “At once” marks a constant over kT/h, about 10¹³ s⁻¹, where this theory fails and no spread is given. A reaction's rate is how fast an unreacted site is converted for good, if that were its only reaction. A product can fall back until its by-product leaves, or until a further step uses it up, which is assumed to take a second. Only the time that a site spends unreacted is counted, so a rate can exceed that step's. The rate includes the wait for a molecule, so it can't exceed the collisions, and methods that all reach that limit may still differ on the barrier. Tunnelling, other conformers and a weakly bound molecule's free gliding are left out, so the spread isn't the whole error. These are single steps on an ideal face, and not rates of growth.", "celsius": [400, 500, 600], "pressures_Pa": {"precursor": 10}}, "surfaces": {"bare Si": {"is": "bare Si(100), with buckled dimers (p(2×2))", "note": "The p(2×2) buckling stands in for the real face's closely related c(4×2).", "slab's_band_edges_from_the_vacuum_eV": {"r²SCAN+rVV10": {"highest_filled": -5.35, "lowest_empty": -4.9}, "HSE06-D3(BJ)": {"highest_filled": -5.51, "lowest_empty": -4.7}}}, "Si₃N₄": {"is": "amorphous Si₃N₄ with 4.3 NH₂ and 4.3 NH per nm²", "note": "This is one patch of 1.2 nm² of one glass, whose sites differ from each other and from other patches'. Its top has tetrahedra that share an edge, which may be unusually reactive.", "slab's_band_edges_from_the_vacuum_eV": {"r²SCAN+rVV10": {"highest_filled": -4.53, "lowest_empty": -0.76}, "HSE06-D3(BJ)": {"highest_filled": -5.15, "lowest_empty": -0.75}}}}, "precursor_on_the_clean_surfaces": {"bare Si": {"cell": "1.18 nm², 72 atoms before the gas, 2×2 k-points and 510 eV", "doubts": ["Scissions were searched for within a row of dimers. One across the trough between two rows is given only if a pose fell that way, and its top might be lower, as one molecule's was by 0.25 eV."], "whole_molecule": {"held_by": "one of its H, which bridges to the face's Si", "shortest_distances_Å": {"its H to the face's Si": 1.87}, "its_most_stretched_bond": "B–H, by 4%", "binding_energy_eV": {"r²SCAN+rVV10": -0.42, "rev-vdW-DF2": -0.39, "optB88-vdW": -0.44, "HSE06-D3(BJ)": -0.5, "spread": "0.11 eV (26%)"}, "vibrations": "calculated", "desorption": {"log10_prefactor_per_second_at_500_C": 15.0, "log10_rate_constant_per_second": {"r²SCAN+rVV10": [12.8, 13.1, "at once"], "rev-vdW-DF2": [13.0, "at once", "at once"], "optB88-vdW": [12.7, 13.0, 13.2], "HSE06-D3(BJ)": [12.3, 12.6, 12.9], "spread": [0.7, null, null]}}}, "fastest_reaction_by_r²SCAN+rVV10_at_500_C": {"equation": "B₂H₆ → B₂H₅* + H*", "doubts": ["Some of these results are doubtful; see the notes after them."], "sort": "scission of its B–H bond", "lengths_at_its_top_Å": {"B–H, parting": 1.3, "B–Si, forming": 2.82}, "barrier_eV": {"r²SCAN+rVV10": 0.04, "rev-vdW-DF2": 0.05, "optB88-vdW": 0.07, "HSE06-D3(BJ)": 0.04, "spread": "0.03 eV"}, "reaction_energy_eV": {"r²SCAN+rVV10": -1.95, "rev-vdW-DF2": -1.55, "optB88-vdW": -1.66, "HSE06-D3(BJ)": -1.91, "spread": "0.40 eV (21%)"}, "vibrations": "calculated", "log10_prefactor_per_second_at_500_C": 11.7, "notes_on_the_results": {"doubts": ["By r²SCAN+rVV10 at 500 °C its product mostly falls back, so its rate rests on the assumed further step, and would be higher if that is quicker.", "Its reaction energy is that of a lower form of the product, to which no way was calculated."]}}}, "Si₃N₄": {"cell": "1.16 nm², 105 atoms before the gas, 1×1 k-points and 510 eV", "whole_molecule": {"held_by": "no bond or hydrogen bond, going by distances", "shortest_distances_Å": {"its H to the face's N": 2.44}, "bader_charge_of_the_bound_molecule_e": -0.03, "binding_energy_eV": {"r²SCAN+rVV10": -0.39, "rev-vdW-DF2": -0.37, "optB88-vdW": -0.48, "HSE06-D3(BJ)": -0.45, "ωB97M-V": -0.43, "spread": "0.11 eV (28%)"}, "vibrations": "calculated", "desorption": {"log10_prefactor_per_second_at_500_C": 14.4, "log10_rate_constant_per_second": {"r²SCAN+rVV10": [12.6, 12.8, 13.0], "rev-vdW-DF2": [12.7, 13.0, 13.1], "optB88-vdW": [12.0, 12.3, 12.5], "HSE06-D3(BJ)": [12.1, 12.4, 12.7], "ωB97M-V": [12.3, 12.6, 12.8], "spread": [0.7, 0.7, 0.6]}}}, "fastest_reaction_by_r²SCAN+rVV10_at_500_C": {"equation": "B₂H₆ → B₂H₆*, with new covalent bonds", "doubts": ["Some of these results are doubtful; see the notes after them."], "sort": "a reaction in which its B–H bond parts", "lengths_at_its_top_Å": {"B–H, parting": 1.53, "B–N, forming": 2.23}, "bader_charge_of_the_gas's_atoms_at_its_end_e": -0.08, "barrier_eV": {"r²SCAN+rVV10": 0.1, "rev-vdW-DF2": 0.1, "optB88-vdW": 0.11, "HSE06-D3(BJ)": 0.12, "ωB97M-V": 0.16, "spread": "0.06 eV (60%)"}, "reaction_energy_eV": {"r²SCAN+rVV10": -0.94, "rev-vdW-DF2": -0.93, "optB88-vdW": -1.02, "HSE06-D3(BJ)": -1.04, "ωB97M-V": -0.99, "spread": "0.11 eV (12%)"}, "vibrations": "calculated", "log10_prefactor_per_second_at_500_C": 11.6, "notes_on_the_results": {"doubts": ["By r²SCAN+rVV10 at 500 °C its product mostly falls back, so its rate rests on the assumed further step, and would be higher if that is quicker."]}}, "other_reactions": [{"equation": "N–H* + B₂H₆ → N–B₂H₅* + H₂", "doubts": ["Some of these results are doubtful; see the notes after them."], "r²SCAN+rVV10": {"reaction_energy_with_the_by_product_in_the_gas_eV": -0.73}, "notes_on_the_results": {"doubts": ["A stretch of its way has no located saddle, and a higher one may lie there.", "Its saddle is very loose, or another motion's."]}}]}}, "comparison": {"about": "These are calculated steps on ideal slabs, and no forecast of whether or where a film grows, even where the methods agree. A rule that we built on such steps called 22 of 50 published cases of selective deposition rightly (44%), where always saying “no selectivity” gets 25. What follows comes from the same states as the rates above. The precursor's uptake is how often an empty site gains it for at least a second. Where the bound molecule stays that long, every collision is assumed to count, less any that a calculated saddle before that state turns back. Otherwise it's the collisions times the chance of its likeliest reaction that leaves its central atom there. It has a range where a product can fall back or carry that atom off, or where the whole molecule, if it ignored its neighbours, would fill most sites but leaves within a second, as the further step that uses that state up takes a second or no time. Where r²SCAN+rVV10 has a by-product leave within that second, its calculated exit is the further step, and gives no range.", "log10_of_the_precursor's_uptake_on_bare Si_over_that_on_Si₃N₄": {"r²SCAN+rVV10": ["-0.1 to 8.3", "-1.7 to 9.5", "-2.9 to 9.9"], "rev-vdW-DF2": ["-2.9 to 8.7", "-4.2 to 9.3", "-5.2 to 9.7"], "optB88-vdW": ["-2.8 to 8.2", "-4.1 to 8.8", "-5.1 to 9.3"], "HSE06-D3(BJ)": ["-0.7 to 8.7", "-2.2 to 9.3", "-3.4 to 9.7"], "spread": [2.8, 2.5, 2.3]}, "at_500_C": "By r²SCAN+rVV10, on bare Si the precursor is taken up by reacting (B₂H₆ → B₂H₅* + H*), at about 10^1 s⁻¹, or at about 10^3 s⁻¹ if that product, which can fall back, is used up at once. On bare Si that reaction may have an easier way than the one that is given, so the rate may be too low. On Si₃N₄ the precursor is taken up by reacting (B₂H₆ → B₂H₆*, with new covalent bonds), at about 10^-6 s⁻¹, or at about 10^3 s⁻¹ if that product, which can fall back, is used up at once. Its calculated uptake is left undecided between the two by all 4 methods."}, "run_times": {"about": "Measured hours of all the calculations that this pair draws on, most of which other records share. A card is a GPU.", "programs": ["dft", "dft", "PET-MAD-S 1.6.0", "simple-dftd3 1.7"], "r²SCAN+rVV10": {"core_hours": 117.86}, "rev-vdW-DF2": {"core_hours": 8.04}, "optB88-vdW": {"core_hours": 9.68}, "HSE06-D3(BJ)": {"core_hours": 20.3}, "ωB97M-V": {"core_hours": 23.26, "card_hours": 0.01}, "searches, and other runs": {"core_hours": 89.16, "card_hours": 0.06}}}